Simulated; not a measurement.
{"formula": "Ti2GeSi3", "space_group": "C222_1", "property": "core-level binding energy in X-ray photoemission", "of": {"line": "Si 2p3/2"}, "method": {"name": "HSE06 without the valence electrons' spin–orbit coupling, with a core electron lifted to the Fermi level on one atom in a supercell of 36 atoms, and the valence electrons relaxed (ΔSCF)", "program": "dft", "known_error": "In our tests without moments, this calculation in HSE06 missed 25 measured lines of B to Ti by 0.45 eV on average, mostly on the low side."}, "notes": ["The sites of Si are numbered as the structure lists them, and a value without a site is the mean over its atoms.", "The energies are the calculation's own, with no measured line to set their scale. In the supercell, the DFT code's search for a lower state of the electrons was off. Satellites, vibrations and surfaces are left out."], "structure": {"cell": {"a": 4.843, "b": 8.335, "c": 8.581}, "sites": [["Ti", "4a", 0.2472, 0, 0], ["Ti", "4b", 0, 0.751, 0.25], ["Ge", "4b", 0, 0.4146, 0.25], ["Si", "4b", 0, 0.0873, 0.25], ["Si", "8c", 0.244, 0.1638, 0.4968]], "relaxed_in": "r²SCAN", "starting_structure": "an ordered model of a disordered alloy, made by putting other elements into a structure from the Materials Project or the Crystallography Open Database and relaxing it with the learned potential PET-OMat"}, "values": {"binding_energy_from_the_fermi_level_eV": 99.01, "binding_energy_from_the_fermi_level_by_site_eV": {"Si1": 98.99, "Si2": 99.02}, "counted_from": "the Fermi level"}, "ground_state": {"method": "r²SCAN", "program": "dft", "energy_above_hull_meV_per_atom": 65, "magnetic_order": "none"}, "notes_on_the_results": {"notes": ["The same calculation in plain r²SCAN gives a mean of 100.66 eV. Part of that difference is the core's own, and alike in all of the element's crystals."]}, "run_times": {"this_property": ["HSE06 single point (12 atoms, 144 k-points): 2.7 min on 16 vCPUs (AMD EPYC).", "HSE06 ΔSCF core-level binding energy from a ground state and a spin-polarised core-hole run, 2 runs (36 atoms, 48 k-points): 15 to 24 min each on 32 vCPUs (AMD EPYC).", "r²SCAN single point (12 atoms, 144 k-points): 17 s on 4 vCPUs (AMD EPYC).", "r²SCAN ΔSCF core-level binding energy from a ground state and a spin-polarised core-hole run, 2 runs (36 atoms, 48 k-points): 81 s to 1.9 min each on 16 vCPUs (AMD EPYC).", "Together these used 22 vCPU-hours."]}}